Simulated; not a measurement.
{"subject": "Diffusion of Y along the Σ11 (113)[1-10] symmetric tilt boundary of Cu (fcc)", "series": ["Solutes and the host's own atoms diffusing along the Σ11 (113)[1-10] symmetric tilt boundary of Cu (fcc), in which the moving element changes", "Diffusion of Y along grain boundaries of Cu (fcc), in which the boundary changes", "Diffusion of Y along the Σ11 (113)[1-10] symmetric tilt boundary of metals, in which the host changes"], "method": "Plane-wave PAW r²SCAN, at a cutoff of 450 eV, with no spin–orbit coupling, zero-point energy, tunnelling or entropy. The periodic cell has 176 sites and one defect, 9.8 Å from its images. Its size is fixed, as are the atoms at its second boundary, 12.0 Å away. The perfect crystal's cell has 108 sites, and meshes that are about as dense. A learned potential proposed the defect's forms and the hops between them, some of several atoms at once, within about 4.5 Å of the boundary. An optimiser of ours then relaxed on r²SCAN's forces the forms that might be lowest, and the forms and saddles of the lowest routes, aiming at 0.03 eV/Å, on 4 k-points and with a Gaussian smearing of 0.25 eV. Those runs had no spin. It passed by those of the host's hops that the potential, corrected by the case's DFT results, put about 0.3 eV or more under their route's top. Hops in which atoms pass from site to site in a ring round the cell were left out. Each relaxed hop was traced from end to end, in steps that move no atom by more than about 1 Å, so a short one may have no points but its ends and its top. No frequencies were calculated. Each energy is a single point on 30 k-points, with a search for lower electronic states, extrapolated from a smearing of 0.15 eV. There the program solves a few k-points and interpolates to the rest, and the search's trials take a coarser mesh. The other methods are such single points on r²SCAN's deciding structures, on 30 k-points, scaled to their own volume of Cu: PBEsol (360 eV, lengths × 0.9964) and RPBE (360 eV, lengths × 1.0269). Lengths, charges and moments are r²SCAN's. A route is a chain of hops that carries Y on without end, at least partly along the named direction, and its migration barrier is its highest point over that defect's lowest form. A guest and its vacancy or extra atom travel together, within about half the cell's width, so routes on which they part are left out. Each activation energy counts from the lowest state in its own cell, so where the boundary binds the mover it can have a higher one than the crystal and still carry more. An activation energy adds the cost of forming that defect from the lowest state of Y in the same cell, with the host's atoms taken from or given to the perfect crystal.", "known_errors": "In random cases without a gap, a second search, twice as hard and on another potential, changed the easiest direction's value by 0.03 eV on average (2% of the mean value), and by over 0.1 eV in 4 of 32, and the other direction's by 0.02 eV on average (1% of the mean value), and by over 0.1 eV in 3 of 32. In tests, mostly of metals' grain boundaries, a new search in a cell of about twice the area changed the easiest direction's value by 0.15 eV on average (8% of the mean value), and by over 0.1 eV in 7 of 12, and the other direction's by 0.13 eV on average (6% of the mean value), and by over 0.1 eV in 3 of 11. One ordered boundary or interface at 0 K isn't a real one, which is more disordered and has many routes.", "lab_check": "This sort missed its lab check, of activation energies in metals. Differences between guests in one metal were off by 0.41 eV, or 148% of their measured size. Differences between metals' self-diffusion were off by 0.50 eV, or 54% of their measured size. Most guests' measurements are of the triple product, which includes segregation, and were compared with the route's top over the guest in the perfect crystal. The median of three of our higher-energy boundaries stood for a polycrystal. Each was taken in its easiest direction, though a real polycrystal needs the harder ones too.", "clean_boundary": {"method": "r²SCAN", "crystal": "fcc", "sigma": 11, "disorientation_deg": 50.48, "energy_J_m2": 0.348, "excess_volume_A": 0.14, "work_of_separation_J_m2": 3.36, "roomiest_hole_radius_A": 1.92, "roomiest_hole_radius_in_the_bulk_A": 1.79, "repeat_in_coincidence_cells": 1, "found_by": "A search of 2,376 trials on interatomic potentials, ranked by the learned PET-MAD, varied the grains' slide, the boundary's number of atoms and its repeat, at the crystal's composition. r²SCAN relaxed the lowest candidates, and this is the lowest of those that ended soundly, or the simplest that ties with it."}, "doubts": ["Some of these results are doubtful; see the notes after them."], "in_the_perfect_crystal": [{"defect": "Y on a site", "searched": {"PET-MAD": {"starts": 5, "forms": 1}, "r²SCAN": {"forms": 1}}, "forms": [{"form": "A", "Y": {"neighbours_A": {"Cu": [2.68, 2.68, 2.68, 2.68, 2.68, 2.68, 2.68, 2.68, 2.68, 2.68, 2.68, 2.68]}, "next_atom_beyond_those_A": 3.55, "Voronoi_volume_A3": 13.6, "from_the_nearest_Cu_site_A": 0.0, "Bader_charge_e": 1.51}, "over_the_lowest_form_eV": {"r²SCAN": 0.0}}], "lowest_form_over_the_lowest_state_of_Y_here_eV": {"r²SCAN": 0.0, "PBEsol": 0.0, "RPBE": 0.0}}, {"defect": "Y in place of Cu, with one Cu vacancy", "searched": {"PET-MAD": {"starts": 20, "forms": 6, "paths": 21}, "r²SCAN": {"forms": 2, "paths": 1, "further_tops_looked_at": 1}}, "forms": [{"form": "A", "Y": {"neighbours_A": {"Cu": [2.57, 2.57, 2.57, 2.57, 2.76, 2.76, 3.01, 3.01, 3.01, 3.01, 3.01, 3.01, 3.26]}, "next_atom_beyond_those_A": 3.63, "Voronoi_volume_A3": 16.2, "from_the_nearest_Cu_site_A": 0.83, "Bader_charge_e": 1.62}, "emptiest_Cu_site_before_it_was_emptied": {"neighbours_A": {"Cu": [2.53, 2.53, 2.53, 2.53, 2.53, 2.53, 2.53, 2.53, 2.53, 2.53, 2.53, 2.53]}, "next_atom_beyond_those_A": 3.58, "Voronoi_volume_A3": 11.4}, "nearest_atom_to_that_site_now_A": 1.7, "Y_to_that_A": 1.7, "over_the_lowest_form_eV": {"r²SCAN": 0.0}}, {"form": "B", "Y": {"neighbours_A": {"Cu": [2.67, 2.68, 2.68, 2.68, 2.68, 2.68, 2.68, 2.69, 2.69, 2.69, 2.7, 2.7]}, "next_atom_beyond_those_A": 3.53, "Voronoi_volume_A3": 13.7, "from_the_nearest_Cu_site_A": 0.03, "Bader_charge_e": 1.52}, "emptiest_Cu_site_before_it_was_emptied": {"neighbours_A": {"Cu": [2.53, 2.53, 2.53, 2.53, 2.53, 2.53, 2.53, 2.53, 2.53, 2.53, 2.53, 2.53]}, "next_atom_beyond_those_A": 3.58, "Voronoi_volume_A3": 11.4}, "nearest_atom_to_that_site_now_A": 2.37, "Y_to_that_A": 4.35, "over_the_lowest_form_eV": {"r²SCAN": 0.67}}], "lowest_form_over_the_lowest_state_of_Y_here_eV": {"r²SCAN": 0.43, "PBEsol": 0.55, "RPBE": 0.42}, "main_hops": [{"hop": 1, "between_forms": ["A", "B"], "atoms_that_move_A": [["Cu", 2.33], ["Y", 0.81]], "Y_at_the_top": {"neighbours_A": {"Cu": [2.62, 2.63, 2.63, 2.65, 2.7, 2.7, 2.78, 2.78, 2.79, 2.79, 2.86, 2.86]}, "next_atom_beyond_those_A": 3.29, "Voronoi_volume_A3": 14.4, "Bader_charge_e": 1.56}, "top_over_its_two_ends_eV": {"r²SCAN": [0.88, 0.21]}, "top_over_the_lowest_form_eV": {"r²SCAN": 0.88}}], "lowest_route_in_any_direction": {"hops_in_a_repeat": 7, "repeat_A": 2.53, "highest_hop": 1, "migration_barrier_eV": {"r²SCAN": 0.88, "PBEsol": 0.88, "RPBE": 0.72}}}, {"defect": "Y as an interstitial, or on a site beside an interstitial Cu atom", "not_calculated": "The learned potential put this defect's forms, and any routes that it found, over 1 eV above another's."}], "at_the_boundary": [{"defect": "Y on a site", "searched": {"PET-MAD": {"starts": 21, "forms": 5}, "r²SCAN": {"forms": 2}}, "forms": [{"form": "A", "Y": {"height_A": 0.0, "neighbours_A": {"Cu": [2.66, 2.66, 2.67, 2.68, 2.71, 2.71, 2.72, 2.72, 2.81, 2.81, 2.81, 2.81]}, "next_atom_beyond_those_A": 3.46, "Voronoi_volume_A3": 14.5, "from_the_nearest_Cu_site_A": 0.15, "Bader_charge_e": 1.56}, "over_the_lowest_form_eV": {"r²SCAN": 0.0}}, {"form": "B", "Y": {"height_A": 0.96, "neighbours_A": {"Cu": [2.53, 2.69, 2.7, 2.7, 2.71, 2.71, 2.75, 2.76, 2.76, 2.79, 2.79]}, "next_atom_beyond_those_A": 3.28, "Voronoi_volume_A3": 14.7, "from_the_nearest_Cu_site_A": 0.25, "Bader_charge_e": 1.57}, "over_the_lowest_form_eV": {"r²SCAN": 0.09}}]}, {"defect": "Y in place of Cu, with one Cu vacancy", "searched": {"PET-MAD": {"starts": 142, "forms": 88, "paths": 233}, "r²SCAN": {"forms": 10, "paths": 10, "further_tops_looked_at": 7}}, "forms": [{"form": "A", "Y": {"height_A": 0.0, "neighbours_A": {"Cu": [2.59, 2.71, 2.72, 2.86, 2.86, 2.86, 2.87, 3.07, 3.07, 3.08, 3.08, 3.19, 3.19, 3.27, 3.28]}, "next_atom_beyond_those_A": 3.51, "Voronoi_volume_A3": 17.2, "from_the_nearest_Cu_site_A": 1.2, "Bader_charge_e": 1.7}, "emptiest_Cu_site_before_it_was_emptied": {"height_A": 1.19, "neighbours_A": {"Cu": [2.39, 2.49, 2.51, 2.51, 2.51, 2.51, 2.53, 2.53, 2.57, 2.59, 2.59]}, "next_atom_beyond_those_A": 3.48, "Voronoi_volume_A3": 11.8}, "nearest_atom_to_that_site_now_A": 1.2, "Y_to_that_A": 1.2, "over_the_lowest_form_eV": {"r²SCAN": 0.0}}, {"form": "B", "Y": {"height_A": 0.34, "neighbours_A": {"Cu": [2.51, 2.61, 2.62, 2.79, 2.79, 2.92, 2.93, 2.99, 3.0]}, "next_atom_beyond_those_A": 3.22, "Voronoi_volume_A3": 17.2, "from_the_nearest_Cu_site_A": 0.97, "Bader_charge_e": 1.68}, "emptiest_Cu_site_before_it_was_emptied": {"height_A": 1.19, "neighbours_A": {"Cu": [2.39, 2.49, 2.51, 2.51, 2.51, 2.51, 2.53, 2.53, 2.57, 2.59, 2.59]}, "next_atom_beyond_those_A": 3.48, "Voronoi_volume_A3": 11.8}, "nearest_atom_to_that_site_now_A": 1.61, "Y_to_that_A": 1.61, "over_the_lowest_form_eV": {"r²SCAN": 0.99}}, {"form": "C", "Y": {"height_A": 1.09, "neighbours_A": {"Cu": [2.56, 2.6, 2.63, 2.64, 2.8, 2.8, 2.83, 3.0, 3.01, 3.06, 3.08, 3.1]}, "next_atom_beyond_those_A": 3.33, "Voronoi_volume_A3": 16.5, "from_the_nearest_Cu_site_A": 0.91, "Bader_charge_e": 1.62}, "emptiest_Cu_site_before_it_was_emptied": {"height_A": 1.19, "neighbours_A": {"Cu": [2.39, 2.49, 2.51, 2.51, 2.51, 2.51, 2.53, 2.53, 2.57, 2.59, 2.59]}, "next_atom_beyond_those_A": 3.48, "Voronoi_volume_A3": 11.8}, "nearest_atom_to_that_site_now_A": 1.63, "Y_to_that_A": 1.63, "over_the_lowest_form_eV": {"r²SCAN": 1.21}}, {"form": "D", "Y": {"height_A": 0.28, "neighbours_A": {"Cu": [2.58, 2.65, 2.65, 2.71, 2.73, 2.75, 2.82, 2.86, 2.89, 2.96, 3.0, 3.2]}, "next_atom_beyond_those_A": 3.45, "Voronoi_volume_A3": 16.4, "from_the_nearest_Cu_site_A": 0.55, "Bader_charge_e": 1.62}, "emptiest_Cu_site_before_it_was_emptied": {"height_A": 1.19, "neighbours_A": {"Cu": [2.39, 2.49, 2.51, 2.51, 2.51, 2.51, 2.53, 2.53, 2.57, 2.59, 2.59]}, "next_atom_beyond_those_A": 3.48, "Voronoi_volume_A3": 11.8}, "nearest_atom_to_that_site_now_A": 2.05, "Y_to_that_A": 2.05, "over_the_lowest_form_eV": {"r²SCAN": 1.48}}], "lowest_form_over_the_lowest_state_of_Y_here_eV": {"r²SCAN": 0.0, "PBEsol": 0.0, "RPBE": 0.0}, "main_hops": [{"hop": 1, "between_forms": ["one that isn't listed", "one that isn't listed"], "atoms_that_move_A": [["Cu", 2.43]], "Cu_at_the_top": {"height_A": 0.65, "neighbours_A": {"Cu": [2.33, 2.34, 2.36, 2.44, 2.6, 2.68, 2.7], "Y": [2.88]}, "next_atom_beyond_those_A": 3.19, "Voronoi_volume_A3": 14.7, "Bader_charge_e": -0.06}, "top_over_the_lowest_form_eV": {"r²SCAN": 1.98}}, {"hop": 2, "between_forms": ["C", "D"], "atoms_that_move_A": [["Cu", 2.48], ["Cu", 2.42], ["Y", 1.82]], "Y_at_the_top": {"height_A": 1.01, "neighbours_A": {"Cu": [2.6, 2.64, 2.66, 2.75, 2.81, 2.83, 2.85, 2.86, 2.89, 3.0, 3.02, 3.05, 3.08, 3.13]}, "next_atom_beyond_those_A": 3.77, "Voronoi_volume_A3": 15.6, "Bader_charge_e": 1.62}, "top_over_its_two_ends_eV": {"r²SCAN": [0.78, 0.51]}, "top_over_the_lowest_form_eV": {"r²SCAN": 1.99}}, {"hop": 3, "between_forms": ["A", "B"], "atoms_that_move_A": [["Cu", 2.72], ["Cu", 2.63], ["Y", 1.3]], "Y_at_the_top": {"height_A": 0.91, "neighbours_A": {"Cu": [2.55, 2.67, 2.67, 2.69, 2.72, 2.75, 2.81, 2.81, 2.84, 2.84, 2.85]}, "next_atom_beyond_those_A": 3.2, "Voronoi_volume_A3": 15.0, "Bader_charge_e": 1.59}, "top_over_its_two_ends_eV": {"r²SCAN": [2.27, 1.28]}, "top_over_the_lowest_form_eV": {"r²SCAN": 2.27}}], "lowest_route_along_[1-10]": {"hops_in_a_repeat": 8, "repeat_A": {"[1-10]": 2.53, "[33-2]": 0.0}, "highest_hop": 2, "migration_barrier_eV": {"r²SCAN": 1.99, "PBEsol": 2.03, "RPBE": 1.69}}, "lowest_route_along_[33-2]": {"hops_in_a_repeat": 9, "repeat_A": {"[1-10]": 1.26, "[33-2]": 4.19}, "highest_hop": 3, "migration_barrier_eV": {"r²SCAN": 2.27, "PBEsol": 2.3, "RPBE": 1.93}}}, {"defect": "Y as an interstitial, or on a site beside an interstitial Cu atom", "not_calculated": "The learned potential put this defect's forms, and any routes that it found, over 1 eV above another's."}], "result": {"in the perfect crystal": {"carried_in_r²SCAN_by": "Y in place of Cu, with one Cu vacancy", "activation_energy_eV": {"r²SCAN": 1.3, "PBEsol": 1.43, "RPBE": 1.13}}, "along [1-10]": {"carried_in_r²SCAN_by": "Y in place of Cu, with one Cu vacancy", "activation_energy_eV": {"r²SCAN": 1.99, "PBEsol": 2.03, "RPBE": 1.69}}, "along [33-2]": {"carried_in_r²SCAN_by": "Y in place of Cu, with one Cu vacancy", "activation_energy_eV": {"r²SCAN": 2.27, "PBEsol": 2.3, "RPBE": 1.93}}, "segregation_energy_eV_negative_if_bound": {"r²SCAN": -1.41, "PBEsol": -1.31, "RPBE": -1.17}, "easiest_top_over_the_lowest_state_in_the_perfect_crystal_eV": {"r²SCAN": 0.58, "PBEsol": 0.72, "RPBE": 0.51}, "easiest_direction_less_the_perfect_crystal_eV": {"r²SCAN": 0.68, "PBEsol": 0.6, "RPBE": 0.55}, "agreement": "The methods agree on the sign. In r²SCAN, PBEsol and RPBE the activation energy is higher along the boundary. They span 0.13 eV, or 19% of the largest.", "with_the_segregation_energy_counted": {"about": "That difference plus the segregation energy is the change in the activation energy of the flux of Y, while it's dilute and in equilibrium with the perfect crystal. A strongly bound one soon fills its sites, and then gains less.", "easiest_direction_less_the_perfect_crystal_eV": {"r²SCAN": -0.73, "PBEsol": -0.71, "RPBE": -0.62}, "agreement": "The methods agree on the sign. In r²SCAN, PBEsol and RPBE that flux has a lower activation energy along the boundary. They span 0.11 eV, or 15% of the largest."}, "log10_rates": {"about": "The common logarithm of (kT/h) exp(−E/kT), per second, with that activation energy as E. The prefactor is assumed, and entropies and correlation are left out, so it may be off by a few powers of ten.", "at_100_C": {"easiest direction": {"r²SCAN": -14.0, "PBEsol": -14.5, "RPBE": -9.9, "spread": 4.6}, "perfect crystal": {"r²SCAN": -4.7, "PBEsol": -6.4, "RPBE": -2.4, "spread": 4.0}}, "at_400_C": {"easiest direction": {"r²SCAN": -1.8, "PBEsol": -2.1, "RPBE": 0.5, "spread": 2.6}, "perfect crystal": {"r²SCAN": 3.4, "PBEsol": 2.4, "RPBE": 4.7, "spread": 2.3}}}}, "structures": {"of": "Y in place of Cu, with one Cu vacancy, at the boundary, relaxed in r²SCAN", "cell_A": [[5.0567, -8.3857, 0.0], [5.0567, 8.3857, 0.0], [0.0, 0.0, 24.0057]], "boundary_at_z_A": 12.0, "symbols": "Cu Cu Cu Cu Cu Cu Cu Cu Cu Cu Cu Cu Cu Cu Cu Cu Cu Cu Cu Cu Cu Cu Cu Cu Cu Cu Cu Cu Cu Cu Cu Cu Cu Cu Cu Cu Cu Cu Cu Cu Cu Cu Cu Cu Cu Cu Cu Cu Cu Cu Cu Cu Cu Cu Cu Cu Cu Cu Cu Cu Cu Cu Cu Cu Cu Cu Cu Cu Cu Cu Cu Cu Cu Cu Cu Cu Cu Cu Cu Cu Cu Cu Cu Cu Cu Cu Cu Cu Cu Cu Cu Cu Cu Cu Cu Cu Cu Cu Cu Cu Cu Cu Cu Cu Cu Cu Cu Cu Cu Cu Cu Cu Cu Cu Cu Cu Cu Cu Cu Cu Cu Cu Cu Cu Cu Cu Cu Cu Cu Cu Cu Cu Cu Cu Cu Cu Cu Cu Cu Cu Cu Cu Cu Cu Cu Cu Cu Cu Cu Cu Cu Cu Cu Cu Cu Cu Cu Cu Cu Cu Cu Cu Cu Cu Cu Cu Cu Cu Cu Cu Cu Cu Cu Cu Y", "lowest_form_A": [[3.16, 2.12, 0.0], [1.9, 0.2, 1.2], [1.9, 0.2, 22.81], [5.69, 2.12, 0.0], [4.42, 0.2, 1.2], [4.42, 0.2, 22.81], [6.95, 6.31, 0.0], [5.69, 4.39, 1.2], [5.69, 4.39, 22.81], [6.95, -2.08, 0.0], [5.69, -4.0, 1.2], [5.69, -4.0, 22.81], [8.22, 2.12, 0.0], [6.95, 0.2, 1.2], [6.95, 0.2, 22.81], [9.48, 6.31, 0.0], [8.22, 4.39, 1.2], [8.22, 4.39, 22.81], [9.48, -2.08, 0.0], [8.22, -4.0, 1.2], [8.22, -4.0, 22.81], [10.75, 2.12, 0.0], [9.48, 0.2, 1.2], [9.48, 0.2, 22.81], [1.9, 2.47, 2.21], [0.64, 0.57, 3.33], [3.16, 2.85, 4.38], [1.9, 0.96, 5.48], [1.91, 3.25, 6.56], [0.66, 1.35, 7.64], [3.15, 3.64, 8.75], [1.92, 1.73, 9.88], [0.48, 1.81, 12.0], [3.16, 3.64, 15.26], [1.92, 1.73, 14.13], [0.66, 1.35, 16.37], [1.91, 3.25, 17.44], [1.9, 0.96, 18.53], [3.16, 2.85, 19.62], [0.64, 0.57, 20.68], [1.9, 2.47, 21.8], [4.42, 2.47, 2.2], [3.16, 0.57, 3.33], [5.69, 2.85, 4.37], [4.43, 0.95, 5.48], [4.42, 3.23, 6.54], [3.16, 1.35, 7.64], [5.71, 3.61, 8.65], [4.42, 1.72, 9.76], [4.51, 3.94, 10.8], [3.36, 1.81, 12.0], [4.51, 3.95, 13.21], [4.43, 1.72, 14.25], [5.71, 3.61, 15.36], [3.16, 1.35, 16.37], [4.42, 3.23, 17.46], [4.43, 0.95, 18.53], [5.69, 2.85, 19.63], [3.16, 0.57, 20.68], [4.42, 2.47, 21.8], [5.69, 6.66, 2.2], [4.43, 4.76, 3.33], [6.96, 7.04, 4.37], [5.69, 5.14, 5.47], [5.7, 7.43, 6.52], [4.42, 5.52, 7.64], [6.97, 7.8, 8.65], [5.7, 5.88, 9.78], [5.73, 8.1, 10.78], [4.42, 6.22, 12.0], [5.73, 8.1, 13.22], [5.71, 5.88, 14.23], [6.97, 7.8, 15.35], [4.42, 5.52, 16.37], [5.7, 7.43, 17.48], [5.69, 5.14, 18.53], [6.96, 7.04, 19.63], [4.43, 4.76, 20.68], [5.69, 6.66, 21.8], [5.69, -1.72, 2.2], [4.43, -3.62, 3.33], [6.96, -1.34, 4.37], [5.7, -3.24, 5.48], [5.7, -0.96, 6.53], [4.45, -2.86, 7.63], [6.97, -0.58, 8.7], [5.72, -2.48, 9.84], [5.64, -0.13, 10.78], [4.47, -2.16, 12.0], [5.64, -0.13, 13.22], [5.72, -2.48, 14.16], [6.97, -0.58, 15.31], [4.46, -2.86, 16.37], [5.71, -0.96, 17.48], [5.7, -3.24, 18.53], [6.96, -1.34, 19.64], [4.43, -3.62, 20.68], [5.69, -1.72, 21.8], [6.96, 2.47, 2.2], [5.69, 0.57, 3.33], [8.23, 2.85, 4.37], [6.96, 0.94, 5.46], [6.96, 3.23, 6.51], [5.7, 1.32, 7.62], [8.23, 3.61, 8.65], [6.97, 1.73, 9.78], [6.97, 3.99, 10.8], [5.76, 2.08, 12.0], [6.97, 3.99, 13.21], [6.97, 1.73, 14.23], [8.23, 3.61, 15.36], [5.7, 1.32, 16.39], [6.96, 3.23, 17.49], [6.96, 0.94, 18.54], [8.23, 2.85, 19.63], [5.69, 0.57, 20.68], [6.95, 2.47, 21.8], [8.22, 6.66, 2.2], [6.96, 4.76, 3.33], [9.49, 7.04, 4.37], [8.23, 5.14, 5.47], [8.23, 7.43, 6.52], [6.97, 5.52, 7.61], [9.49, 7.8, 8.65], [8.24, 5.88, 9.78], [8.21, 8.1, 10.78], [6.98, 6.21, 12.0], [8.22, 8.1, 13.22], [8.24, 5.88, 14.23], [9.49, 7.81, 15.35], [6.97, 5.52, 16.4], [8.23, 7.43, 17.48], [8.23, 5.14, 18.53], [9.49, 7.04, 19.64], [6.96, 4.76, 20.68], [8.22, 6.66, 21.8], [8.22, -1.72, 2.2], [6.96, -3.62, 3.33], [9.49, -1.34, 4.37], [8.22, -3.24, 5.48], [8.22, -0.96, 6.53], [6.97, -2.85, 7.66], [9.51, -0.58, 8.65], [8.22, -2.48, 9.85], [8.3, -0.13, 10.78], [6.97, -1.69, 12.0], [8.31, -0.13, 13.22], [8.23, -2.48, 14.16], [9.51, -0.58, 15.35], [6.97, -2.86, 16.35], [8.22, -0.96, 17.48], [8.22, -3.24, 18.53], [9.49, -1.34, 19.63], [6.96, -3.62, 20.68], [8.22, -1.72, 21.8], [9.49, 2.47, 2.2], [8.22, 0.57, 3.33], [10.75, 2.85, 4.38], [9.49, 0.95, 5.48], [9.5, 3.23, 6.54], [8.23, 1.32, 7.62], [10.79, 3.64, 8.75], [9.52, 1.72, 9.76], [9.44, 3.95, 10.8], [8.19, 2.08, 12.0], [9.44, 3.95, 13.21], [9.52, 1.72, 14.25], [10.79, 3.64, 15.26], [8.23, 1.32, 16.39], [9.5, 3.23, 17.47], [9.49, 0.95, 18.53], [10.76, 2.85, 19.62], [8.22, 0.57, 20.68], [9.48, 2.47, 21.8], [1.92, 4.11, 12.01]], "top_of_the_easiest_route_A": [[3.16, 2.12, 0.0], [1.9, 0.2, 1.2], [1.9, 0.2, 22.81], [5.69, 2.12, 0.0], [4.42, 0.2, 1.2], [4.42, 0.2, 22.81], [6.95, 6.31, 0.0], [5.69, 4.39, 1.2], [5.69, 4.39, 22.81], [6.95, -2.08, 0.0], [5.69, -4.0, 1.2], [5.69, -4.0, 22.81], [8.22, 2.12, 0.0], [6.95, 0.2, 1.2], [6.95, 0.2, 22.81], [9.48, 6.31, 0.0], [8.22, 4.39, 1.2], [8.22, 4.39, 22.81], [9.48, -2.08, 0.0], [8.22, -4.0, 1.2], [8.22, -4.0, 22.81], [10.75, 2.12, 0.0], [9.48, 0.2, 1.2], [9.48, 0.2, 22.81], [1.91, 2.48, 2.19], [0.65, 0.58, 3.31], [3.2, 2.87, 4.34], [1.93, 0.97, 5.42], [1.93, 3.27, 6.44], [0.67, 1.38, 7.56], [3.28, 3.65, 8.43], [1.87, 1.62, 9.71], [0.68, 1.97, 12.03], [1.68, 4.01, 13.37], [1.94, 1.7, 14.19], [3.1, 3.61, 15.39], [0.62, 1.32, 16.4], [1.86, 3.23, 17.51], [1.87, 0.94, 18.57], [3.14, 2.85, 19.65], [0.62, 0.56, 20.69], [1.89, 2.47, 21.81], [4.44, 2.48, 2.19], [3.18, 0.58, 3.3], [5.74, 2.87, 4.33], [4.46, 0.97, 5.44], [4.53, 3.26, 6.44], [3.17, 1.34, 7.55], [5.77, 3.65, 8.74], [4.39, 1.74, 9.68], [3.98, 1.6, 12.1], [4.34, 3.92, 13.3], [4.44, 1.7, 14.4], [5.67, 3.61, 15.4], [3.12, 1.32, 16.44], [4.4, 3.23, 17.5], [4.41, 0.94, 18.57], [5.67, 2.85, 19.65], [3.15, 0.56, 20.69], [4.42, 2.47, 21.81], [5.7, 6.67, 2.19], [4.45, 4.78, 3.32], [6.99, 7.06, 4.34], [5.75, 5.18, 5.45], [5.75, 7.46, 6.49], [4.55, 5.58, 7.61], [6.99, 7.77, 8.64], [5.78, 5.81, 9.87], [5.67, 8.13, 10.81], [4.4, 6.24, 12.0], [5.68, 8.15, 13.22], [5.63, 5.88, 14.23], [6.92, 7.8, 15.36], [4.38, 5.52, 16.39], [5.66, 7.42, 17.5], [5.66, 5.14, 18.55], [6.93, 7.04, 19.65], [4.41, 4.76, 20.69], [5.68, 6.66, 21.81], [5.71, -1.72, 2.2], [4.45, -3.61, 3.31], [6.99, -1.32, 4.37], [5.74, -3.2, 5.45], [5.74, -0.91, 6.51], [4.52, -2.83, 7.6], [6.98, -0.46, 8.66], [5.83, -2.38, 9.77], [5.66, -0.09, 10.82], [4.43, -2.13, 11.98], [5.64, -0.14, 13.22], [5.59, -2.44, 14.23], [6.92, -0.58, 15.34], [4.38, -2.87, 16.41], [5.66, -0.97, 17.5], [5.66, -3.25, 18.55], [6.94, -1.35, 19.65], [4.41, -3.63, 20.69], [5.68, -1.72, 21.81], [6.97, 2.48, 2.18], [5.71, 0.58, 3.32], [8.25, 2.88, 4.35], [6.99, 0.99, 5.46], [7.02, 3.27, 6.52], [5.73, 1.4, 7.6], [8.35, 3.67, 8.67], [7.0, 1.81, 9.82], [7.59, 4.13, 10.92], [5.5, 3.24, 11.26], [6.84, 3.96, 13.22], [6.95, 1.71, 14.24], [8.17, 3.6, 15.35], [5.7, 1.32, 16.45], [6.94, 3.23, 17.52], [6.94, 0.94, 18.56], [8.2, 2.84, 19.67], [5.68, 0.56, 20.69], [6.94, 2.47, 21.81], [8.23, 6.67, 2.19], [6.98, 4.78, 3.31], [9.52, 7.06, 4.35], [8.27, 5.17, 5.45], [8.27, 7.44, 6.5], [7.03, 5.53, 7.62], [9.53, 7.86, 8.63], [8.38, 5.98, 9.72], [8.18, 8.15, 10.8], [6.94, 6.25, 12.04], [8.19, 8.08, 13.26], [8.15, 5.86, 14.25], [9.45, 7.8, 15.38], [6.91, 5.52, 16.41], [8.19, 7.42, 17.51], [8.19, 5.14, 18.56], [9.46, 7.04, 19.65], [6.94, 4.76, 20.69], [8.21, 6.66, 21.81], [8.23, -1.71, 2.2], [6.98, -3.61, 3.32], [9.51, -1.32, 4.36], [8.28, -3.21, 5.46], [8.27, -0.91, 6.53], [7.04, -2.8, 7.6], [9.57, -0.47, 8.63], [8.35, -2.26, 9.66], [8.21, -0.14, 10.82], [6.92, -1.98, 12.03], [8.21, -0.19, 13.22], [8.16, -2.5, 14.19], [9.45, -0.59, 15.34], [6.9, -2.86, 16.38], [8.19, -0.96, 17.49], [8.19, -3.24, 18.54], [9.46, -1.35, 19.65], [6.94, -3.62, 20.69], [8.21, -1.72, 21.81], [9.49, 2.48, 2.19], [8.24, 0.58, 3.32], [10.77, 2.87, 4.34], [9.51, 0.98, 5.45], [9.53, 3.27, 6.5], [8.26, 1.4, 7.62], [10.88, 3.64, 8.64], [9.52, 1.77, 9.83], [9.96, 4.01, 10.85], [8.18, 2.03, 12.05], [9.34, 3.97, 13.17], [9.5, 1.71, 14.22], [10.65, 3.59, 15.41], [8.21, 1.32, 16.4], [9.44, 3.22, 17.52], [9.46, 0.94, 18.55], [10.73, 2.85, 19.66], [8.21, 0.57, 20.69], [9.47, 2.47, 21.82], [2.74, 3.89, 11.0]]}, "notes_on_the_results": {"doubts": ["For Y in place of Cu, with one Cu vacancy, at the boundary: in this narrow cell it can travel through its periodic image, by a closed row of displaced atoms or by leaving a part of itself behind, which is no lone defect's route. Such forms, and the hops whose proposed paths do so, were set aside. "]}, "run_times": ["search for forms and paths on the learned potential PET-MAD, 18 runs (107 to 176 atoms): 2 to 2,842 s each on 8 vCPUs (AMD EPYC, Intel Xeon).", "search for forms and paths on the learned potential PET-MAD, 4 runs (175 to 177 atoms): 41 to 3,713 s each on 16 vCPUs (AMD EPYC, Intel Xeon).", "force constants on the learned potential PET-MAD, from which DFT's optimiser starts, 11 runs (175 to 176 atoms): 47 to 157 s each on 8 vCPUs (AMD EPYC, Intel Xeon).", "r²SCAN relaxations of forms, paths and saddles in the DFT code, 14 runs (175 to 176 atoms): 15 to 86 s each on one H100.", "r²SCAN single point, with a search for lower electronic states, in the DFT code, 13 runs (107 to 176 atoms): 34 to 70 s each on one H100.", "PBEsol stresses of the perfect crystal, for its lattice, in the DFT code (1 atoms): 4 s on 16 vCPUs (AMD EPYC).", "PBEsol single point, with a search for lower electronic states, in the DFT code, 5 runs (175 to 176 atoms): 27 to 33 s each on one H100.", "RPBE stresses of the perfect crystal, for its lattice, in the DFT code (1 atoms): 5 s on 16 vCPUs (AMD EPYC).", "RPBE single point, with a search for lower electronic states, in the DFT code, 5 runs (175 to 176 atoms): 28 to 38 s each on one H100.", "r²SCAN single point, with a search for lower electronic states, in the DFT code, 2 runs (108 to 176 atoms): 371 to 789 s each on 16 vCPUs (AMD EPYC).", "PBEsol single point, with a search for lower electronic states, in the DFT code (176 atoms): 521 s on 16 vCPUs (AMD EPYC).", "RPBE single point, with a search for lower electronic states, in the DFT code (176 atoms): 469 s on 16 vCPUs (AMD EPYC).", "r²SCAN relaxations of forms, paths and saddles in the DFT code, 4 runs (107 to 108 atoms): 170 to 461 s each on 8 vCPUs (AMD EPYC 9755).", "PBEsol single point, with a search for lower electronic states, in the DFT code, 4 runs (107 to 108 atoms): 311 to 637 s each on 8 vCPUs (AMD EPYC, AMD EPYC 9755).", "RPBE single point, with a search for lower electronic states, in the DFT code, 4 runs (107 to 108 atoms): 339 to 642 s each on 8 vCPUs (AMD EPYC, AMD EPYC 9755)."]}